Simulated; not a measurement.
{"formula": "Bi2WO6", "space_group": "Pca2_1", "property": "an insulator's quasiparticle gap, as photoemission measures it", "method": {"name": "G₀W₀, starting from the crystal as relaxed in r²SCAN", "program": "dft", "settings": {"start": "HSE06"}, "as_run": ["G₀W₀ from HSE06, by the DFT code, on the structure that r²SCAN relaxed in the DFT code, with the screening's full dependence on frequency and without spin–orbit coupling or phonons."], "by_quantity": ["band gap, least direct gap: G₀W₀ from HSE06"], "in_general": "One step of many-body perturbation theory corrects a starting functional's band edges for screened exchange and correlation. Excitons, phonons and spin–orbit coupling, which usually lower absorption edges, are left out. Started from r²SCAN it averaged 0.1 eV above 24 simple solids' measured gaps, and started from HSE06 0.3, scattering by 0.2. From r²SCAN, shallow filled d levels left gaps too narrow, by 1.4 eV in CuCl and 0.5 in ZnO, probably partly because our basis is incomplete. The DFT code calculates the quasiparticle levels. Our own scripts extrapolate them in plane waves and k-points, interpolate the corrections onto the crystal's denser bands, and for heavy atoms may estimate spin–orbit coupling from its effect in r²SCAN."}, "notes": ["G₀W₀ from HSE06, by the DFT code, on the structure that r²SCAN relaxed in the DFT code, with the screening's full dependence on frequency and without spin–orbit coupling or phonons."], "structure": {"cell": {"a": 5.48, "b": 16.569, "c": 5.5}, "sites": [["Bi", "4a", 0.0228, 0.0768, 0], ["Bi", "4a", 0.0242, 0.5768, 0.4917], ["W", "4a", -0.0042, 0.7503, 0.0297], ["O", "4a", 0.0701, 0.1422, 0.6092], ["O", "4a", 0.0755, 0.643, 0.0977], ["O", "4a", 0.2149, 0.7694, 0.7952], ["O", "4a", 0.2283, 0.2688, 0.8498], ["O", "4a", 0.2356, 1.0003, 0.2863], ["O", "4a", 0.2352, 0.5005, 0.7766]], "relaxed_in": "r²SCAN", "starting_structure": "a measured one from the Crystallography Open Database"}, "values": {"band_gap_by_G₀W₀_from_HSE06_in_eV": 3.91, "least_direct_gap_by_G₀W₀_from_HSE06_in_eV": 3.91, "excess_of_the_least_direct_gap_over_the_band_gap_by_G₀W₀_from_HSE06_in_eV": 0}, "notes_on_the_results": {"notes": ["Band gap by G₀W₀: 3.91 eV, direct, at Γ. Other k-points, in another valley or along a flat band, lie so near an edge in energy that whether the gap is direct is too close to tell. Taken at face value, the conduction band is 0.04 eV higher at a point near k = (0.17, 0.5, 0) than at Γ. Here k is in the reciprocal axes of the conventional cell.", "In HSE06, G₀W₀'s two edge states lie 3.37 eV apart. With bare exact exchange in place of HSE06's exchange and correlation they would lie 11.1 eV apart, so screening takes back 7.2 eV. The quasiparticles' weights Z are 0.78 at the top and 0.81 at the bottom.", "Convergence: 12 k-points, with the screening and the empty bands cut off at 100 eV, give an unconverged 3.79 eV. Extrapolating the mesh, from 4 and 12 points, changes that by +0.01 eV. Extrapolating the basis, by runs with harder PAW files and cutoffs of up to 260 eV on a coarser mesh, from r²SCAN, and by a remainder that is fitted to higher cutoffs in small cells, changes it by +0.12 eV. The numerical error is about ±0.06 eV, mostly from the basis.", "Spin–orbit coupling narrows r²SCAN's gap by 0.07 eV."], "on_the_method": {"caveats": ["The numerical error is about ±0.06 eV, mostly from the basis."], "uncertainty_of_the_calculation": {"band gap": "0.06 eV"}}}, "run_times": {"this_calculation": ["G₀W₀@HSE06 quasiparticle energies with their ground state (36 atoms, 4 k-points, 1,294 bands, 100 eV screening cutoff): 82 s on 16 vCPUs (AMD EPYC).", "G₀W₀@HSE06 quasiparticle energies with their ground state (36 atoms, 12 k-points, 1,294 bands, 100 eV screening cutoff): 3.1 min on 60 vCPUs (AMD EPYC).", "G₀W₀@r²SCAN quasiparticle energies with their ground state, 2 runs (36 atoms, 2 k-points): 50 s (1,294 bands, 100 eV screening cutoff) and 1.7 min (1,440 bands, 105 eV screening cutoff) on 4 vCPUs (AMD EPYC).", "G₀W₀@r²SCAN quasiparticle energies with their ground state (36 atoms, 2 k-points, 2,623 bands, 165 eV screening cutoff): 92 s on 16 vCPUs (AMD EPYC).", "G₀W₀@r²SCAN quasiparticle energies with their ground state (36 atoms, 2 k-points, 4,974 bands, 260 eV screening cutoff): 2.7 min on 60 vCPUs (AMD EPYC).", "r²SCAN single point with band energies, 2 runs (36 atoms, 18 k-points): 27 s (bands at 5 k-points) and 29 s (bands at 3 k-points) on 4 vCPUs (AMD EPYC).", "r²SCAN+SOC single point with band energies (36 atoms, 18 k-points, with a search for the band edges over many further k-points): 3.4 min on 16 vCPUs (Intel Xeon).", "Together these used 7.7 vCPU-hours."]}}